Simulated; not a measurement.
{"formula": "SrHBr", "space_group": "P4/nmm", "property": "orbital make-up of the electronic states", "method": {"name": "r²SCAN, with Löwdin's projections of the states", "program": "our DFT code", "known_error": "In our tests on 61 crystals, our DFT code and VASP agreed within 0.05 eV on a centre and 1 point on a share nine times in ten, but another choice of orbitals often changes a share by 10 to 60% of itself, and typically moves a centre by 0.1 eV, or by 0.3 for an early metal's d and 0.7 for a metal's p."}, "notes": ["Our DFT code projects the states on free atoms' orbitals, made orthogonal by Löwdin's method, and our own script averages over energy, so counts and shares are approximate.", "A shell's centre is the mean energy of the middle 80% of its filled states, over all its element's atoms, and its marks are the means around their 10% and 90% points. Its count includes its share of the bonds, so a formally empty shell has one too.", "Energies are from the valence-band top, and states are counted down to −12 eV, or −17 for Br 4p. A shell may have gaps between its marks, so its centre is a mean and needn't be a level. Weight in a distant band can pull a mark far out, and the centre too.", "The shares of the highest filled and the lowest empty state are means over any states that are degenerate with them. Those within 0.3 eV can differ, since a flatter band nearby can outweigh that state.", "The rest of the states lies in shells that aren't named, such as most elements' outer s, or in no orbital, as between the atoms. Most metals' empty p shells aren't projected on, so their neighbours' counts and shares take in part of that weight.", "The empty d shell of Sr is projected on for the shares, and not for the counts.", "The d shell of Sr is wide enough to take in part of the neighbours' states, so its weight in the filled states can be too high.", "These states are calculated without spin–orbit coupling, which would split Br 4p.", "The remaining notes are on the crystal's structure and ground state.", "The gap in r²SCAN is typically 20 to 30% too narrow, by our tests."], "values": {"filled_shells": {"H 1s": {"electrons_per_atom": 1.7, "centre_eV": -0.72, "lower_mark_eV": -2.5, "upper_mark_eV": -0.3}, "Br 4p": {"electrons_per_atom": 5.8, "centre_eV": -2.05, "lower_mark_eV": -3.1, "upper_mark_eV": -1.0}}, "shares_within_0.3_eV_of_the_valence_band_top_percent": {"Br 4p": 46, "H 1s": 39, "Sr 4d": 12, "the rest": 4}, "shares_within_0.3_eV_of_the_conduction_band_bottom_percent": {"Sr 4d": 92, "Br 4p": 1, "the rest": 7}, "shares_of_the_highest_filled_state_percent": {"Br 4p": 61, "H 1s": 33, "the rest": 5}, "shares_of_the_lowest_empty_state_percent": {"Sr 4d": 93, "the rest": 7}}, "structure": {"origin_choice": 2, "cell": {"a": 4.225, "c": 7.329}, "sites": [["Sr", "2c", 0.25, 0.25, 0.1866], ["H", "2a", 0.75, 0.25, 0], ["Br", "2c", 0.25, 0.25, 0.6531]], "relaxed_in": "r²SCAN", "starting_structure": "a calculated one from the Materials Project"}, "ground_state": {"method": "r²SCAN", "program": "our DFT code", "energy_above_hull_meV_per_atom": 0, "magnetic_order": "none"}, "run_times": {"this_property": ["Our DFT code, r²SCAN single point with density of states, 2 runs (6 atoms, 144 k-points, 1,352-point k-mesh for the density of states): 13 to 14 s each on 4 vCPUs (AMD EPYC).", "Of these, the runs added for the analysis of the shells (methods run: r²SCAN) used 56 vCPU-seconds.", "Of these, the runs added for the analysis of the band edges (methods run: r²SCAN) used 52 vCPU-seconds.", "A calculation may also rest on runs that weren't added for it."]}}